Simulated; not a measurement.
{"series": "5.95 guests per nm² at the asymmetric 52.2° boundary (3 -4 0)/(2 -11 10) (Σ75) of IrAl (CsCl type)", "what_changes": "the guest", "about": "These values are gathered from the members' own records, and the series may have further members that aren't given here. A pair of members is compared in the methods that have both. The methods disagree on it if two put it in opposite orders, each by more than any stated margin, and it's otherwise too close to tell if one is within that margin. Signs are counted likewise. A percentage is null where the mean size is within the margin. Agreement between methods doesn't show that they're right.", "quantities": [{"quantity": "the added specific resistance at 300 K, in fΩ m²", "methods_and_checks": ["Plane-wave DFT, of one flat boundary in a small repeat, which r²SCAN relaxed from learned potentials' proposals. Clean, it has about 9.7 fΩ m² in r²SCAN. A resistance is from the Landauer transmission, and leaves out the perfect crystals' ballistic one. We found no usable measurement of what a known amount of an impurity adds to a boundary's resistance. On elemental metals' clean boundaries this method missed its lab check, as in earlier studies, since real polycrystals resisted up to several times as much. These energies haven't been compared with measurements."], "members": [{"member": "Al in place of Ir", "note": "The added resistance includes any change of the host's own form, which wasn't told apart from the guests' effect. Fewer than two of the independent searches ended on a form that r²SCAN puts within 0.03 J/m² of this one, so a lower one may well exist. In r²SCAN, PBEsol, LAK and PBEsol+SOC: a crystal's potential in the slab strays from its bulk's by over 0.15 eV somewhere, so the slab may be too short.", "r²SCAN": 5.87, "PBEsol": 4.73, "LAK": 6.26, "PBEsol+SOC": 3.64}, {"member": "Ir in place of Al", "note": "The added resistance includes any change of the host's own form, which wasn't told apart from the guests' effect. In r²SCAN, PBEsol, LAK and PBEsol+SOC: a crystal's potential in the slab strays from its bulk's by over 0.15 eV somewhere, so the slab may be too short.", "r²SCAN": -0.52, "PBEsol": -0.66, "LAK": -0.1, "PBEsol+SOC": -1.07}], "agreement": {"margin": 0.2, "all methods": {"on_each_member's_sign": {"agree": 1, "disagree": 0, "too_close_to_tell": 1}, "on_each_pair's_order": {"agree": 1, "disagree": 0}}, "PBEsol against r²SCAN": {"on_each_member's_sign": {"agree": 2, "disagree": 0}, "on_each_pair's_order": {"agree": 1, "disagree": 0}, "mean_difference": -0.64, "mean_absolute_difference_as_percent_of_the_mean_size": 20.0, "mean_absolute_difference_in_changes_between_members_as_percent_of_their_mean_size": 15.6}, "LAK against r²SCAN": {"on_each_member's_sign": {"agree": 1, "disagree": 0, "too_close_to_tell": 1}, "on_each_pair's_order": {"agree": 1, "disagree": 0}, "mean_difference": 0.405, "mean_absolute_difference_as_percent_of_the_mean_size": 12.7, "mean_absolute_difference_in_changes_between_members_as_percent_of_their_mean_size": 0.5}, "PBEsol+SOC against r²SCAN": {"on_each_member's_sign": {"agree": 2, "disagree": 0}, "on_each_pair's_order": {"agree": 1, "disagree": 0}, "mean_difference": -1.39, "mean_absolute_difference_as_percent_of_the_mean_size": 43.5, "mean_absolute_difference_in_changes_between_members_as_percent_of_their_mean_size": 26.3}}}, {"quantity": "the segregation energy from the bulk, in eV for each guest, which favours the boundary if negative", "methods_and_checks": ["Plane-wave DFT, of one flat boundary in a small repeat, which r²SCAN relaxed from learned potentials' proposals. Clean, it has about 9.7 fΩ m² in r²SCAN. A resistance is from the Landauer transmission, and leaves out the perfect crystals' ballistic one. We found no usable measurement of what a known amount of an impurity adds to a boundary's resistance. On elemental metals' clean boundaries this method missed its lab check, as in earlier studies, since real polycrystals resisted up to several times as much. These energies haven't been compared with measurements."], "members": [{"member": "Al in place of Ir", "note": "The added resistance includes any change of the host's own form, which wasn't told apart from the guests' effect. Fewer than two of the independent searches ended on a form that r²SCAN puts within 0.03 J/m² of this one, so a lower one may well exist. In r²SCAN, PBEsol, LAK and PBEsol+SOC: a crystal's potential in the slab strays from its bulk's by over 0.15 eV somewhere, so the slab may be too short.", "r²SCAN": -1.93, "PBEsol": -1.79, "RPBE": -1.78}, {"member": "Ir in place of Al", "note": "The added resistance includes any change of the host's own form, which wasn't told apart from the guests' effect. In r²SCAN, PBEsol, LAK and PBEsol+SOC: a crystal's potential in the slab strays from its bulk's by over 0.15 eV somewhere, so the slab may be too short.", "r²SCAN": -1.73, "PBEsol": -1.54, "RPBE": -1.46}], "agreement": {"margin": 0.1, "all methods": {"on_each_member's_sign": {"agree": 2, "disagree": 0}, "on_each_pair's_order": {"agree": 1, "disagree": 0}}, "PBEsol against r²SCAN": {"on_each_member's_sign": {"agree": 2, "disagree": 0}, "on_each_pair's_order": {"agree": 1, "disagree": 0}, "mean_difference": 0.165, "mean_absolute_difference_as_percent_of_the_mean_size": 9.0, "mean_absolute_difference_in_changes_between_members_as_percent_of_their_mean_size": 25.0}, "RPBE against r²SCAN": {"on_each_member's_sign": {"agree": 2, "disagree": 0}, "on_each_pair's_order": {"agree": 1, "disagree": 0}, "mean_difference": 0.21, "mean_absolute_difference_as_percent_of_the_mean_size": 11.5, "mean_absolute_difference_in_changes_between_members_as_percent_of_their_mean_size": 60.0}}}]}